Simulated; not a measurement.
{"formula": "LiVSi2O6", "space_group": "P2_1/c", "property": "altermagnetism and spin splitting", "method": {"name": "r²SCAN+U (U = 1 eV on V)", "program": "dft", "known_error": "Its classing of a given order agreed with a second analysis for all 137 antiferromagnets in our tests, so it is as sure as the calculated order and structure."}, "notes": ["The remaining notes are on the crystal's structure and ground state.", "In our tests on oxides, the gap in r²SCAN with a U missed measured ones by 0.5 eV on average, and was about as often too wide as too narrow.", "r²SCAN+U can choose the wrong magnetic order, or give one to a crystal that really has none."], "structure": {"cell": {"a": 9.31, "b": 8.609, "c": 5.281, "beta": 103.14}, "sites": [["Li", "4e", 0.2489, 0.0085, 0.0153], ["V", "4e", 0.2503, 0.6556, 0.018], ["Si", "4e", 0.0491, 0.16, 0.2652], ["Si", "4e", 0.4505, 0.1602, 0.7058], ["O", "4e", 0.1089, 0.2308, 0.0204], ["O", "4e", 0.1202, 0.5095, 0.8058], ["O", "4e", 0.1309, 0.6649, 0.3053], ["O", "4e", 0.369, 0.6632, 0.7268], ["O", "4e", 0.3736, 0.5037, 0.2341], ["O", "4e", 0.3954, 0.2215, 0.4068]], "relaxed_in": "r²SCAN+U (U = 1 eV on V)", "starting_structure": "a measured one from the Crystallography Open Database"}, "values": {"is_altermagnet": false, "largest_spin_moment_within_a_sphere_μB": 1.5, "best_other_order_less_best_altermagnet_meV_per_magnetic_atom": -0.6}, "ground_state": {"method": "r²SCAN+U", "program": "dft", "energy_above_hull_meV_per_atom": 0, "magnetic_order": "antiferromagnetic"}, "notes_on_the_results": {"notes": ["In the calculated order, spins are opposed in all of the V–V pairs at 3.10 Å. The real crystal's pattern can be another.", "It isn't an altermagnet, since an inversion takes one spin's atoms to the other's, which makes the two spins' bands the same at every k-point. Of the orders that were searched, the best altermagnet lies 0.6 meV per V higher. That compares the best order of each sort on the structure and k-points of the search's rougher runs, and so leaves out what each gains by relaxing."]}}